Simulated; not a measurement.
{"formula": "Li4CoH6", "space_group": "P4/mnc", "property": "band gap", "method": {"name": "HSE06, without phonons or spin–orbit coupling", "program": "dft", "known_error": "In our tests HSE06 closed several narrow gaps, of up to 0.3 eV, and an optical one of 0.75 eV. A zero can also be false where the real crystal has a lower symmetry."}, "notes": ["The run keeps the crystal's symmetry, so it could miss a gap that needs orbitals or charges to order.", "The remaining notes are on the crystal's structure and ground state.", "r²SCAN can give a metal moments that are too large, or that the real one lacks, and can choose the wrong order.", "r²SCAN puts the magnetic metals Cr, Fe and Co too low in energy beside many of their compounds, so this crystal's energy above the hull may be too high."], "caution": "The crystal's structure or ground state is in some doubt; see the notes after the results.", "structure": {"cell": {"a": 5.639, "c": 5.733}, "sites": [["Li", "8g", 0.2, 0.7, 0.25], ["Co", "2a", 0, 0, 0], ["H", "4e", 0, 0, 0.2771], ["H", "8h", 0.0566, 0.2791, 0]], "relaxed_in": "r²SCAN", "starting_structure": "a calculated one from the Alexandria database"}, "values": {"band_gap_eV": 0.0, "sizes_of_the_largest_moments_within_atomic_spheres_μB": {"Co": 0.76}}, "ground_state": {"method": "r²SCAN", "program": "dft", "energy_above_hull_meV_per_atom": 36, "band_gap_eV": 0.0, "magnetic_order": "antiferromagnetic", "kind_of_order_is_decided_in_this_method": false}, "notes_on_the_results": {"notes": ["The remaining notes are on the crystal's structure and ground state.", "The magnetic order is undecided, since the lowest states are too close to rank with confidence.", "The ground state's Fermi level lies about 1.0 eV above a gap of about 1.6 eV, with 2 electrons between them for every 22 atoms."]}, "run_times": {"this_property": ["HSE06 single point with band energies (22 atoms, 5×5×5 k-mesh, bands at 4 k-points, spin-polarised): 74 s on 16 vCPUs (AMD EPYC).", "PBEsol+U single point, 5 runs (22 atoms, 3×3×3 k-mesh, spin-polarised): 6 to 8 s each on 4 vCPUs (AMD EPYC), summing to 34 s.", "PBEsol+U search for the lowest filling of the orbitals (22 atoms, 3×3×3 k-mesh, spin-polarised, light settings): 20 s on 4 vCPUs (AMD EPYC).", "PBEsol+U single point (22 atoms, 3×3×3 k-mesh, spin-polarised): 7 s on 4 vCPUs (AMD EPYC).", "HSE06 single point with band energies (22 atoms, 5×5×5 k-mesh, bands at 4 k-points, spin-polarised): 3.6 min on 16 vCPUs (AMD EPYC).", "Together these used 81 vCPU-minutes."]}}